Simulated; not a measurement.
{"formula": "YSi", "space_group": "Cmcm", "property": "surface energy and work function", "of": {"face": "(0 1 0)", "termination": "Y, with Si at 0.68 Å beneath it as cut"}, "method": {"name": "r²SCAN on a slab", "program": "dft", "known_error": "In our r²SCAN tests, work functions were 0.2 eV too low on average and up to 0.7 (37 faces of 16 crystals), and five elements' mean surface energies within 21% of measurement; compounds' are untested."}, "notes": ["The surface stress is rough: in our test on one face of a metal, it went from 0.8 to 1.9 N/m with the mesh and the thickness.", "The cut breaks 24.3 Y–Y (3.69 Å) and 12.2 Y–Si (3.00 Å) bonds per nm², for the two new faces together.", "The slab is bare and stoichiometric. A learned potential (PET-OMat) chose its cut and starting positions, from which r²SCAN relaxed it. A reconstruction may have been missed, and no other thickness was tried."], "values": {"surface_energy_J_per_m2": 1.09, "work_function_eV": 2.32, "tensile_surface_stress_averaged_over_directions_N_per_m": 1.4, "outer_atoms_move_out_from_slab_middle_A": {"Y": -0.09}}, "structure": {"cell": {"a": 4.287, "b": 10.561, "c": 3.84}, "sites": [["Y", "4c", 0, 0.1404, 0.25], ["Si", "4c", 0, 0.4244, 0.25]], "relaxed_in": "r²SCAN", "starting_structure": "a calculated one from the Materials Project", "slab": {"atoms": 12, "thickness_A": 15.8, "surface_cell": {"a": 3.84, "b": 4.29, "gamma": 90.0}}}, "ground_state": {"method": "r²SCAN", "program": "dft", "energy_above_hull_meV_per_atom": 0, "magnetic_order": "none"}, "run_times": {"this_property": ["The learned potential PET-OMat, first guess at the structure, which DFT may not use (4 atoms): 9 s on 4 vCPUs (AMD EPYC).", "The learned potential PET-OMat, screening and relaxations of candidate slabs, 3 runs (at most 112 atoms): from 24 s (1 face) to 76 s (12 faces) on 16 vCPUs, summing to 2.1 min.", "r²SCAN relaxation in a fixed cell, 3 runs (cell with vacuum, 5 steps): from 20 s (12 atoms, 90 k-points) to 57 s (16 atoms, 81 k-points) on 16 vCPUs, summing to 2.0 min.", "r²SCAN single point, 3 runs (cell with vacuum): from 13 s (12 atoms, 195 k-points) to 21 s (16 atoms, 150 k-points) on 16 vCPUs, summing to 47 s.", "r²SCAN single point, 3 runs (4 atoms): from 11 s (2,535 k-points) to 14 s (2,550 k-points) on 4 vCPUs (AMD EPYC), summing to 36 s.", "Together these used 80 vCPU-minutes.", "These runs were for 3 cuts of its faces together."]}}